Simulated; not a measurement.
{"formula": "TlAu(IO3)4", "space_group": "C2", "property": "electric field gradients and quadrupole couplings", "method": {"name": "r²SCAN", "program": "dft", "known_error": "These runs use's own PAW data, which differ from the ground state's."}, "notes": ["The gradients are for atoms at rest. Vzz is the tensor's principal value of largest size. A coupling is the size of eQVzz/h, for the isotope's tabulated quadrupole moment Q (Stone, IAEA, INDC(NDS)-0833, 2021). A site's number counts its element's sites in the structure's order.", "Spin–orbit coupling is left out, which can move the gradients at and beside Tl, Au and I. In our tests it moved some heavy elements' by next to nothing, and Bi's in Bi₂Se₃ by over half.", "We haven't compared a gradient at Tl with measurement, so the known error doesn't cover it.", "The remaining notes are on the crystal's structure and ground state.", "In our tests on compounds of Rh, Ir, Pd, Pt or Au with oxygen or a halogen, the gap in r²SCAN was typically 30 to 50% narrower than HSE06's, which may itself be too wide."], "caution": "Some of these results are doubtful; see the notes after them.", "values": {"sites": {"Tl": {"Vzz_1e21_V_per_m2": 6.38, "asymmetry": 0.52}, "Au": {"Vzz_1e21_V_per_m2": 13.8, "asymmetry": 0.2, "Vzz_axis": "along b", "isotope": "197Au", "quadrupole_coupling_size_MHz": 183, "highest_NQR_line_MHz": 92.0}, "I1": {"Vzz_1e21_V_per_m2": -58.1, "asymmetry": 0.44, "isotope": "127I", "quadrupole_coupling_size_MHz": 967, "highest_NQR_line_MHz": 280}, "I2": {"Vzz_1e21_V_per_m2": -55.6, "asymmetry": 0.27, "isotope": "127I", "quadrupole_coupling_size_MHz": 925, "highest_NQR_line_MHz": 273}, "O1": {"Vzz_1e21_V_per_m2": 15.1, "asymmetry": 0.13, "isotope": "17O", "quadrupole_coupling_size_MHz": 9.33, "highest_NQR_line_MHz": 2.79}, "O2": {"Vzz_1e21_V_per_m2": -14.9, "asymmetry": 0.83, "isotope": "17O", "quadrupole_coupling_size_MHz": 9.22, "highest_NQR_line_MHz": 2.51}, "O3": {"Vzz_1e21_V_per_m2": 13.7, "asymmetry": 0.91, "isotope": "17O", "quadrupole_coupling_size_MHz": 8.46, "highest_NQR_line_MHz": 2.27}, "O4": {"Vzz_1e21_V_per_m2": 14.6, "asymmetry": 0.24, "isotope": "17O", "quadrupole_coupling_size_MHz": 9.01, "highest_NQR_line_MHz": 2.67}, "O5": {"Vzz_1e21_V_per_m2": 14.9, "asymmetry": 0.28, "isotope": "17O", "quadrupole_coupling_size_MHz": 9.23, "highest_NQR_line_MHz": 2.73}, "O6": {"Vzz_1e21_V_per_m2": 14.1, "asymmetry": 0.11, "isotope": "17O", "quadrupole_coupling_size_MHz": 8.74, "highest_NQR_line_MHz": 2.62}}}, "structure": {"cell": {"a": 13.696, "b": 5.499, "c": 8.434, "beta": 109.26}, "sites": [["Tl", "2a", 0, -0.0046, 0], ["Au", "2b", 0, 0.1844, 0.5], ["I", "4c", 0.1525, 0.4906, 0.3427], ["I", "4c", 0.1794, 0.4434, 0.8323], ["O", "4c", 0.0271, 0.5733, 0.2014], ["O", "4c", 0.1028, 0.1651, 0.7291], ["O", "4c", 0.1159, 0.1808, 0.406], ["O", "4c", 0.153, 0.6536, 0.5283], ["O", "4c", 0.201, 0.8526, 0.1956], ["O", "4c", 0.2007, 0.3199, 0.0394]], "relaxed_in": "r²SCAN", "starting_structure": "a guess, made by putting other elements into another crystal's structure, and relaxing or resizing it with learned potentials"}, "ground_state": {"method": "r²SCAN", "program": "dft", "energy_above_hull_meV_per_atom": 0, "magnetic_order": "none"}, "notes_on_the_results": {"notes": ["By Löwdin's projections in the DFT code, Au's d orbitals hold 8.98 electrons, and dxy + dx²−y² − (dxz + dyz)/2 − dz² is −0.73, with z along the axis of Vzz. These counts move charge from anions to cations, so they compare only between sites with like neighbours, and to about 0.03 electron. A positive imbalance makes Vzz more positive, but uneven p orbitals, which aren't counted, often outweigh it.", "The gradient at Au is less sure than the known error says. Those of linear gold(I) were 11 to 38% too small, and those of square-planar gold(III) up to 1.9 mm/s off, most of all where the measured one is near zero.", "Where the asymmetry is near 1, Vzz's sign and axis say little."]}, "run_times": {"this_property": ["r²SCAN single point with electric field gradients (18 atoms, 135 k-points): 1.7 min on 4 vCPUs (Intel Xeon).", "r²SCAN single point (18 atoms, 135 k-points): 32 s on 16 vCPUs (Intel Xeon).", "Together these used 15 vCPU-minutes."]}}